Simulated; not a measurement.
{"formula": "UCoAl4", "space_group": "P-62m", "property": "altermagnetism and spin splitting", "method": {"name": "r²SCAN", "program": "dft", "known_error": "Its classing of a given order agreed with a second analysis for all 137 antiferromagnets in our tests, so it is as sure as the calculated order and structure."}, "notes": ["The values leave out spin–orbit coupling.", "The remaining notes are on the crystal's structure and ground state.", "r²SCAN puts the magnetic metals Cr, Fe and Co too low in energy beside many of their compounds, so one that has been made can seem unstable, most of all where that element is among its competing phases.", "A partly filled 5f shell has several states in r²SCAN, and a calculation can end in one that is up to 0.1 eV per atom above the lowest, with another gap and another ranking of the magnetic orders. In our tests, r²SCAN's volumes for metals with moments on uranium ran from 4% too small to 7% too large.", "The moments on uranium are the spins alone, without the orbital moment, which opposes the spin and is usually as large or larger. The real moments on uranium, and their order, may be quite different, and in many such metals they vanish.", "DFT can miss strong correlation in the 5f bands of uranium, so the real states at the Fermi level may be quite different.", "r²SCAN can give a metal moments that are too large, or that the real one lacks, and can choose the wrong order."], "structure": {"cell": {"a": 9.13, "c": 4.103}, "sites": [["U", "3f", 0.4062, 0, 0], ["Co", "1a", 0, 0, 0], ["Co", "2c", "1/3", "2/3", 0], ["Al", "3f", 0.7446, 0, 0], ["Al", "3g", 0.1663, 0, 0.5], ["Al", "6k", 0.1845, 0.7039, 0.5]], "relaxed_in": "r²SCAN", "starting_structure": "a measured one from the Crystallography Open Database"}, "values": {"is_altermagnet": false, "largest_spin_moment_within_a_sphere_μB": 2.04}, "ground_state": {"method": "r²SCAN", "program": "dft", "energy_above_hull_meV_per_atom": 25, "magnetic_order": "antiferromagnetic"}, "notes_on_the_results": {"notes": ["In the calculated order, spins are opposed in all of the Co2–U pairs at 2.77 Å. An element's sites are numbered as they come in the structure. The real crystal's pattern can be another.", "It isn't an altermagnet, since a translation takes one spin's atoms to the other's, which makes the two spins' bands the same at every k-point. None of the orders that were searched is one."]}}